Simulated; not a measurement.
{"formula": "Nb2Co2Ga", "space_group": "Immm", "property": "optical response and colour of a metal", "method": {"name": "r²SCAN", "program": "dft", "known_error": "In our tests on 21 metals, its reflectance near 633 nm missed the measured one by 4 percentage points in the median, but by 19 to 28 in copper, TiN and AuAl₂, and in an earlier test by 38 in VN."}, "notes": ["The spectrum is that of independent particles, without local fields or spin–orbit coupling. The free electrons' damping isn't calculated, but taken as 0.1 eV. The transitions between bands are smeared by 0.1 eV, and their lifetimes, which would smooth peaks and dips, are left out.", "A reflectance is a flat surface's at normal incidence, and the colour is that of its mirror reflection in daylight. They and ε are means over polarisations. The film is free-standing and has that mean ε, and the sunlight is AM1.5G. The sphere is far smaller than the wavelength, and a value for a range is a mean over photon energy.", "The lowest plasmon is taken as the first energy at which ε₁ rises through zero with an ε₂ under 2, or under 5 if that zero is sharp. The strongest peak of energy loss can lie far higher. Over 8 eV ε₁ often grazes zero, so the plasmon can be many eV wide, and another zero could have counted. Its energy hasn't been tested against measurement.", "The remaining notes are on the crystal's structure and ground state.", "r²SCAN puts the magnetic metals Cr, Fe and Co too low in energy beside many of their compounds, so one that has been made can seem unstable, most of all where that element is among its competing phases."], "structure": {"cell": {"a": 3.887, "b": 4.982, "c": 7.309}, "sites": [["Nb", "4i", 0, 0, 0.2954], ["Co", "4g", 0, 0.2706, 0], ["Ga", "2b", 0, 0.5, 0.5]], "relaxed_in": "r²SCAN", "starting_structure": "a calculated one from the Alexandria database"}, "values": {"unscreened_plasma_energy_of_free_electrons_eV": 4.34, "least_unscreened_plasma_energy_over_polarisations_eV": 3.81, "polarisation_of_plasmon_and_onset": "along a", "lowest_plasmon_eV": 16.77, "interband_onset_eV": null, "reflectance_percent": {"450 nm": 55, "550 nm": 56, "633 nm": 55, "650 nm": 55}, "permittivity_at_633_nm": {"ε1": 1.9, "ε2": 24}, "interband_ε2": {"0.5 eV": 68, "0.75 eV": 50, "1 eV": 47, "1.25 eV": 38, "1.5 eV": 27, "2 eV": 24, "3 eV": 20, "5 eV": 12}, "colour_CIELAB": {"L*": 79, "a*": -1, "b*": 1, "C*": 1}, "sunlight_absorbed_by_an_opaque_piece_percent": 39, "daylight_through_a_10_nm_film_percent": 18, "width_of_hyperbolic_range_eV": 0.0, "absorption_of_a_small_sphere_in_water_um2_per_um3": {"400 to 700 nm": 11, "700 to 1350 nm": 4.5}, "mean_interband_ε2_from_800_to_2500_nm": 45}, "ground_state": {"method": "r²SCAN", "program": "dft", "energy_above_hull_meV_per_atom": 149, "magnetic_order": "none"}, "notes_on_the_results": {"notes": ["The free electrons' plasma energy is 4.34 eV (4.8 along a, 3.8 along b and 4.3 along c). The plasmon is given for light polarised along a, where the crystal conducts best. That polarisation's ε₁ first rises through zero at 1.56 eV, but with an ε₂ of 21 that is too damped to count as a plasmon. The lowest zero that is sharp, or has little loss, is the plasmon at 16.77 eV.", "For light polarised along a, the ε₂ of the transitions between bands is already over 1 at 0.3 eV, the lowest energy that is looked at, so no onset is given. A clear window, in which it stays under 1 just above the plasmon, is looked for only where the plasmon lies under 5 eV.", "At 633 nm, by axis, ε is −0.18 + 27i along a, 1.9 + 26i along b and 4.0 + 20i along c. Depending on the polarisation, it reflects 59% along a, 57% along b and 50% along c, a contrast of 8 points by the unrounded values.", "The absorption of a small sphere of it in water has no strong, clear peak between 0.5 and 5 eV, but rises to 43 μm² per μm³ by 5 eV. The sphere's plasmon needs ε₁ near −3.5 and a small ε₂.", "From 1.96 eV to 3.31 eV, ε₁ is negative for one polarisation and positive for another, and that is the widest of several such stretches. But to count as hyperbolic it has to be larger in size than ε₂ in both, and no such range is 0.05 eV wide. Within that stretch it comes nearest at 2.68 eV, where ε is −0.62 + 16i along a, −4.8 + 24i along b and 5.1 + 24i along c."]}, "run_times": {"this_property": ["r²SCAN single point with independent-particle optics (5 atoms, 864 k-points, 432-point k-mesh for the optics, 81 bands, k·p interpolation between the k-points): 60 s on 4 vCPUs (AMD EPYC)."]}}